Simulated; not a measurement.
{"formula": "C4H14CuK2N6O8", "space_group": "P2_1/c", "property": "effective masses", "method": {"name": "r²SCAN+rVV10 without spin–orbit coupling or phonons, as the bare bands' conductivity masses, averaged over each edge's carriers at 300 K", "program": "The DFT code and BoltzTraP2 26.3.1"}, "notes": ["A carrier's mass is the harmonic mean over directions.", "The distance to the next band is the least at one k-point, among the states within 0.1 eV of the edge.", "A density-of-states mass is that of one band with both spins which would hold as many carriers.", "The moments are held in their order, which a real crystal may have lost at 300 K. Another order, even of nearly the same energy, can halve or double a heavy mass.", "Values are capped at 50 mₑ. A heavier mass is only rough, and the interpolation's noise can make it far too light.", "Coordinates of k are in the reciprocal axes of the conventional cell.", "The remaining notes are on the crystal's structure and ground state.", "Without a U, the gap in r²SCAN+rVV10 of a compound with moments on an open d shell can be several times too narrow.", "r²SCAN+rVV10 can choose the wrong magnetic order, or give one to a crystal that really has none."], "caution": "Some of these results are doubtful; see the notes after them.", "structure": {"cell": {"a": 3.735, "b": 13.053, "c": 13.976, "beta": 102.59}, "sites": [["K", "4e", 0.2706, 0.0887, 0.3611], ["Cu", "2a", 0, 0, 0], ["C", "4e", 0.1276, 0.725, 0.4972], ["C", "4e", 0.2645, 0.6283, 0.3531], ["O", "4e", 0.116, 0.6837, 0.0277], ["O", "4e", 0.2325, 0.0629, 0.6197], ["O", "4e", 0.3638, 0.6447, 0.2732], ["O", "4e", 0.372, 0.1825, 0.7852], ["N", "4e", 0.0411, 0.6429, 0.5427], ["N", "4e", 0.1788, 0.5383, 0.3838], ["N", "4e", 0.2436, 0.7144, 0.4103], ["H", "4e", 0.0935, 0.1065, 0.567], ["H", "4e", 0.0826, 0.1656, 0.9026], ["H", "4e", 0.211, 0.0163, 0.8347], ["H", "4e", 0.2752, 0.1048, 0.6794], ["H", "4e", 0.3196, 0.7192, 0.8833], ["H", "4e", 0.4338, 0.6584, 0.6609], ["H", "4e", 0.5219, 0.7445, 0.7397]], "relaxed_in": "r²SCAN+rVV10", "starting_structure": "a measured one from the Crystallography Open Database"}, "values": {"electron_mass_mₑ": "over 50", "electron_masses_by_direction_mₑ": {"along b": "over 50", "at 8° from a": "over 50", "at 8° from the normal to the ab plane": "over 50"}, "electron_density_of_states_mass_mₑ": 16, "effective_density_of_conduction_states_at_300_K_per_cm3": 1.6e+21, "conduction_bottom_at": "Γ", "distance_to_the_next_conduction_band_of_its_spin_eV": 0.0, "distance_to_the_conduction_bottom_of_the_other_spin_eV": 1.64, "hole_mass_mₑ": "over 50", "hole_masses_by_direction_mₑ": {"along b": "over 50", "at 5° from a": "over 50", "at 5° from the normal to the ab plane": "over 50"}, "hole_density_of_states_mass_mₑ": 21, "effective_density_of_valence_states_at_300_K_per_cm3": 2.5e+21, "valence_top_at": "zone-boundary point k = (0.5, 0.5, 0)", "distance_to_the_next_valence_band_of_its_spin_eV": 0.0, "distance_to_the_valence_top_of_the_other_spin_eV": 0.82}, "ground_state": {"method": "r²SCAN+rVV10", "program": "dft", "energy_above_hull_meV_per_atom": 50, "magnetic_order": "ferromagnetic", "kind_of_order_is_decided_in_this_method": false}, "notes_on_the_results": {"notes": ["Electrons, whose edge lies at Γ: 330 mₑ along b, 460 at 8° from a and 950 at 8° from the normal to the ab plane, with a harmonic mean of 480. Their density-of-states mass, that of one band with both spins which would hold as many carriers as all their valleys do, is 16.1 mₑ. At the edge's own wavevector, the next band of its spin lies 0.01 eV higher. Among the states within 0.1 eV of the edge, that vertical distance falls to zero. The other spin's edge lies about 1.64 eV higher.", "Holes, whose edge lies at the zone-boundary point k = (0.5, 0.5, 0): 850 mₑ along b, 1600 at 5° from a and 6600 at 5° from the normal to the ab plane, with a harmonic mean of 1500. Their density-of-states mass, that of one band with both spins which would hold as many carriers as all their valleys do, is 21.3 mₑ. Two bands of one spin meet at the edge, to within 5 meV. The other spin's edge lies about 0.82 eV lower.", "The gap of these bands, 1.92 eV, is well under HSE06's, 4.26, but HSE06 can overstate the gaps of such compounds, so either may be the nearer.", "A check of the slopes at some points suggests that the interpolation makes the electrons about 13% too heavy.", "A check of the slopes at some points suggests that the interpolation makes the holes about 12% too heavy.", "The remaining notes are on the crystal's structure and ground state.", "Its volume ends 6% smaller than in the measured structure from which it began.", "The magnetic order is undecided, since the lowest states are too close to rank with confidence."], "on_the_method": {"known_error": "We have no test on magnets or on bands as narrow as its electrons' and holes', whose masses depend strongly on the functional, and whose real carriers often hop as small polarons."}}, "run_times": {"this_property": ["r²SCAN+rVV10 single point with band energies, 4 runs (70 atoms, 56 k-points, spin-polarised): from 50 s (bands at 32 k-points) to 3.3 min (bands at 320 k-points) on 16 vCPUs (AMD EPYC), summing to 7.8 min.", "BoltzTraP2, band interpolation and Boltzmann transport (70 atoms, 4 bands, 32 irreducible k-points): 2 s on 4 vCPUs (AMD EPYC).", "Together these used 2.1 vCPU-hours."]}}